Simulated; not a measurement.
{"formula": "FeGa2SnO6", "space_group": "P1", "property": "magnetic ground state among collinear orders", "method": {"name": "r²SCAN+U (U = 2.5 eV on Fe)", "program": "dft", "known_error": "On oxides and halides with a U in our tests, it told rightly whether a magnet has a net moment or is an antiferromagnet in 158 of 184, missed measured ordered moments by 0.3 μB on average, and gave an order to 10 of 11 that really have none. Its competing phases and elements may have used one too. Put on one zero, their energies agreed within 0.13 meV per atom in nine of ten, but about one magnetic run in fifty ended in another state."}, "notes": ["The moments are spins alone, and a site's is that within a sphere whose radius is about 0.4 of its atom's shortest bond.", "A label such as O3 counts that element's sites, in the structure's order.", "The values with spin–orbit coupling rest on a further run, with no atom moved and the spins started along c. All the others leave it out.", "In our tests on oxides, the gap in r²SCAN with a U missed measured ones by 0.5 eV on average, and was about as often too wide as too narrow."], "caution": "Some of these results are doubtful; see the notes after them.", "structure": {"cell": {"a": 5.134, "b": 5.171, "c": 5.454, "alpha": 117.47, "beta": 90.78, "gamma": 119.6}, "sites": [["Fe", "1a", 0, 0, 0], ["Ga", "1a", 0.2194, 0.4337, 0.6461], ["Ga", "1a", 0.7201, 0.4366, 0.1453], ["Sn", "1a", 0.5096, 0.0122, 0.5159], ["O", "1a", 0.1001, 0.5277, 0.3406], ["O", "1a", 0.3372, 0.2508, 0.8301], ["O", "1a", 0.4271, 0.24, 0.3302], ["O", "1a", 0.5888, 0.9072, 0.8305], ["O", "1a", 0.8188, 0.9097, 0.3389], ["O", "1a", 0.9246, 0.4998, 0.8301]], "relaxed_in": "r²SCAN+U (U = 2.5 eV on Fe)", "starting_structure": "a calculated one from the Alexandria database"}, "values": {"magnetic_order": "ferromagnetic", "kind_of_order_is_decided_in_this_method": false, "net_moment_μB_per_formula_unit": 4.0, "magnetisation_T": 0.44, "site_moments_μB": {"Fe": 3.41, "O3": 0.03, "O4": 0.04}, "with_spin_orbit": {"sizes_of_spin_moments_μB": {"Fe": 3.41}, "net_spin_moment_μB_per_formula_unit": 4.0}, "without_it_on_the_same_k_points": {"sizes_of_spin_moments_μB": {"Fe": 3.41}, "net_spin_moment_μB_per_formula_unit": 4.0}, "list_of_orders": [{"order": "spins opposed in none of the Fe–Fe pairs at 5.13 Å, none at 5.18 Å, all at 5.46 Å and all at 5.52 Å", "energy_meV_per_magnetic_atom": -0.3}, {"order": "spins opposed in none of the Fe–Fe pairs at 5.13 Å, all at 5.18 Å, half at 5.46 Å and all at 5.52 Å", "energy_meV_per_magnetic_atom": -0.2}, {"order": "spins opposed in all of the Fe–Fe pairs at 5.13 Å, half at 5.18 Å, half at 5.46 Å and none at 5.52 Å", "energy_meV_per_magnetic_atom": 0.0}, {"order": "parallel spins", "energy_meV_per_magnetic_atom": 0}]}, "ground_state": {"method": "r²SCAN+U", "program": "dft", "energy_above_hull_meV_per_atom": 63}, "notes_on_the_results": {"notes": ["By their coarse meshes of k-points, the list's energies can be several meV off.", "The lowest orders that were compared lie within 1 meV per magnetic atom of each other, so in this method the crystal would order only below about 10 K, if at all, unless other pairs of spins couple more strongly.", "The magnetic order is undecided, since the lowest states are too close to rank with confidence. One of them has opposed spins and no net moment, and the values are for another.", "No state is clearly lower than this one, of those found from nine collinear starts. The list's distances and energies, per Fe, are from rougher runs with fewer k-points, on the structure relaxed from parallel spins. With the full k-points, and relaxed only where that promised a gain, the best other state lies 0.3 meV per Fe lower. That is so slight that parallel spins are shown by convention. The gap depends on the order: in r²SCAN+U and on the same k-points, another state, with opposed spins and no net moment, has a gap that is 0.07 eV wider. The list leaves out further states, from 0.0 up.", "The electrons with a U may settle in several states, and this is the lowest that a search found in this cell."]}}